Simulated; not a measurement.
{"formula": "Ti2VMo", "space_group": "F-43m", "property": "relaxed structure and formation energy", "method": {"name": "r²SCAN", "program": "dft", "known_error": "On magnetic metals in our tests, it missed measured formation enthalpies by 0.08 eV per atom and volumes by 2% on average. Its competing phases and elements may have used any of our builds. Put on one zero, their energies agreed within 0.13 meV per atom in nine of ten, but about one magnetic run in fifty ended in another state."}, "notes": ["A learned potential took the relaxation's first steps, and DFT finished it. No distortion of lower symmetry was looked for, except any that an order of spins or orbitals brings, so the crystal may be unstable against one.", "The hull is built from a list of measured and predicted phases of these elements, in the same method. Most of those were relaxed by a learned potential and then loosely by DFT, which in a few left the potential's cell as it was.", "In our tests the cohesive energies of 22 transition metals missed by 0.4 eV per atom on average, and a compound carries its elements' errors in proportion.", "The states at the Fermi level are averaged over about 0.1 eV.", "A label such as Ti1 counts that element's sites, in the structure's order.", "The formation energy is relative to ω-Ti (lower in r²SCAN than its usual form), bcc V and bcc Mo.", "Our list of phases has no other structure of this formula, so none was compared.", "r²SCAN can give a metal moments that are too large, or that the real one lacks, and can choose the wrong order."], "values": {"formation_energy_eV_per_atom": -0.01, "energy_above_hull_meV_per_atom": 62, "cohesive_energy_eV_per_atom": 4.93, "band_gap_eV": 0.0, "states_at_fermi_level_per_eV_per_atom": 1.19, "unenhanced_sommerfeld_coefficient_mJ_per_K2_per_mol_of_atoms": 2.81, "density_g_per_cm3": 6.39, "volume_Å3_per_atom": 15.76, "magnetic_order": "ferrimagnetic", "kind_of_order_is_decided_in_this_method": true, "net_moment_μB_per_formula_unit": 2.85, "dimensions_of_bonding": 3, "is_polar": false, "nearest_neighbours_Å": {"Ti–Mo": 2.74, "Ti–V": 2.74}, "neighbours": {"Ti1": "4 Mo at 2.74 Å, 4 Ti at 2.74 Å and 6 V at 3.16 Å", "Ti2": "4 V at 2.74 Å, 4 Ti at 2.74 Å and 6 Mo at 3.16 Å", "V": "10 Ti (4 at 2.74 and 6 at 3.16 Å) and 4 Mo at 2.74 Å", "Mo": "10 Ti (4 at 2.74 and 6 at 3.16 Å) and 4 V at 2.74 Å"}, "lowest_mixture_of_other_formulas": [{"formula": "V3Mo2", "space_group": "R-3m", "share_of_atoms": 0.417, "formation_energy_eV_per_atom": -0.121, "structure_is_by_analogy": true}, {"formula": "Ti", "share_of_atoms": 0.333}, {"formula": "Ti2Mo", "space_group": "C2/m", "share_of_atoms": 0.25, "formation_energy_eV_per_atom": -0.087, "structure_is_by_analogy": true}], "energy_above_that_mixture_meV_per_atom": 62}, "structure": {"cell": {"a": 6.318}, "sites": [["Ti", "4a", 0, 0, 0], ["Ti", "4c", 0.25, 0.25, 0.25], ["V", "4b", 0.5, 0.5, 0.5], ["Mo", "4d", 0.75, 0.75, 0.75]], "relaxed_in": "r²SCAN", "before_relaxation": {"source": "a calculated one from the Open Quantum Materials Database", "space_group": "F-43m", "cell": {"a": 6.266}, "sites": [["Ti", "4a", 0, 0, 0], ["Ti", "4c", 0.25, 0.25, 0.25], ["V", "4b", 0.5, 0.5, 0.5], ["Mo", "4d", 0.75, 0.75, 0.75]]}}, "run_times": {"relaxation_and_ground_state": ["The learned potential PET-OMat, first guess at the structure, which DFT may not use (4 atoms): 8 s on 4 vCPUs (AMD EPYC).", "r²SCAN single point (4 atoms, 5×5×5 k-mesh, spin-polarised): 9 s on 4 vCPUs (AMD EPYC).", "r²SCAN relaxation (4 atoms, 9×9×9 k-mesh, spin-polarised, 6 steps): 16 s on 4 vCPUs (AMD EPYC).", "r²SCAN relaxation (4 atoms, 15×15×15 k-mesh, spin-polarised, 4 steps): 12 s on 16 vCPUs (AMD EPYC).", "r²SCAN single point, 20 runs (light settings): from 6 s (4 atoms, 8×8×8 k-mesh) to 25 s (8 atoms, 256 k-points, spin-polarised) on 4 vCPUs (AMD EPYC), summing to 4.7 min.", "r²SCAN single point with band energies (4 atoms, 15×15×15 k-mesh, bands at 132 k-points, spin-polarised): 26 s on 4 vCPUs (AMD EPYC).", "Together these used 26 vCPU-minutes."]}}